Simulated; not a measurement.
{"material": "P4₂/mnm RuO₂(110) on Pm-3m ScAl₃(100)", "family": "joints between two conductors", "design": {"substrate": "ScAl3", "film": "RuO2", "fit": 1}, "method": "One abrupt interface between two stoichiometric slabs in vacuum, at 0 K, with the film strained to the substrate. Indices are on the axes of each space group's standard setting. Each crystal was relaxed beforehand in r²SCAN+rVV10 in VASP. The learned potential PET-MAD ranked its faces and endings, and with D3 chose the arrangement, and but for magnetic metals and some other magnets set the film's thinning and inner displacements and each slab's far face, which DFT holds as they are. r²SCAN+rVV10 in our DFT code (PAW, 480 eV, dipole correction) relaxed up to 6 Å on each side of the interface, and the same atoms of each slab alone, for up to three pairs of endings. The values are those of the pair with the highest work of separation less the cost of its two cuts, which is the potential's less what the bare slabs gain in DFT.", "check_against_measurements": {"summary": "The works were compared with published values for 30 pairs. The 6 pairs of solid elements, whose values rest on estimated surface energies, were 0.27 J/m² off (root mean square), but the 24 of a metal on a carbide, nitride or boride, mostly measured as liquid drops and then raised by 28% (the median by which the solid metals' calculated surface energies exceed their liquids' measured surface tensions), were 1.3 J/m² too high on average, and their differences hardly beat predicting none (1.15 against 1.26 J/m²). The work functions of 41 faces, nearly all of elements, were 0.31 eV off, and 0.11 eV too low on average. Works between other compounds, and the distance, are unchecked. About a fifth of the library was added after this comparison: most of its magnets, ordered alloys and semimetals, every crystal of over 24 atoms, and those with Pr, Nd or a noble gas.", "properties": {"work of separation": {"bar": "missed, with an error in a change of 1.18 J/m², against a bar of 0.45 and 1.44 for predicting no change", "least_change_taken_as_resolved": "1.45 J/m²"}, "contact potential": {"bar": "missed, with an error in a change of 0.41 eV, against a bar of 0.30 and 0.82 for predicting no change", "least_change_taken_as_resolved": "0.45 eV"}}}, "warnings": ["Nothing tests how far the two crystals would react in time, or whether this interface could be grown. Other faces, endings or oxygen contents can give very different values."], "caution": "Some of these results are doubtful; see the notes after them.", "substrate": {"formula": "ScAl3", "space_group": "Pm-3m", "lattice_lengths_A": [4.079, 4.079, 4.079], "face": "(100)", "cells_in_the_ending": 1, "outer_planes_before_relaxing": "ScAl, Al₂ at 2.0 Å", "on_the_relaxed_bare_face": "each element's outermost atom lies at a depth of 0.0 Å for Sc and 0.1 Å for Al", "bare_work_function_eV": 3.77}, "film": {"formula": "RuO2", "space_group": "P4_2/mnm", "lattice_lengths_A": [4.469, 4.469, 3.11], "face": "(110)", "cells_in_the_ending": 1, "outer_planes_before_relaxing": "O, Ru₂O₂ at 1.2 Å, O at 2.5 Å", "on_the_relaxed_bare_face": "each element's outermost atom lies at a depth of 0.0 Å for O and 1.0 Å for Ru", "note": "The lattice lengths are the unstrained crystal's, and the bare levels the strained film's.", "bare_work_function_eV": 5.54}, "fit": "4 cells of RuO₂(110) on 5 of ScAl₃(100), with [1-12] along [012], in 83.2 Å² and 156 atoms; the film is strained by +3.7% and +2.1% in the plane and −1.3% along its normal", "values": {"work_of_separation_J_per_m2": 4.36, "shortest_distance_across_A": 1.8, "contact_potential_eV": 1.77}, "standard_errors": {}, "definitions": {"work_of_separation_J_per_m2": "The energy to part the interface into two relaxed slabs, with the film still strained.", "shortest_distance_across_A": "The shortest distance between an atom of the substrate and one of the film.", "contact_potential_eV": "The film's work function less the substrate's, on the bare faces that join."}, "search": ["the learned potential PET-MAD, with D3's dispersion, relaxed 32 placings of 2 pairs of endings, and has a work of separation of 4.40 J/m² for this one", "ScAl₃ ends, before relaxing and in one cell of its face, in ScAl, Al₂ at 2.0 Å", "RuO₂ ends, before relaxing and in one cell of its face, in O, Ru₂O₂ at 1.2 Å, O at 2.5 Å"], "other_endings": ["in the same DFT with ScAl₃ ending in Al₂, ScAl at 2.0 Å, which ranks 0.59 J/m² behind: contact potential +1.10 eV and work of separation 3.77 J/m², with a bare work function of 4.44 eV for ScAl₃ and O–Al nearest across (its joined cell's furthest atom, of Al, moved 0.47 Å)"], "bonding": "shortest distance across 1.80 Å (O–Al, the film's atom first); contacts within 1.17 times their covalent radii and 0.7 Å of both atoms' shortest: O–Al 8.4 per nm² at 1.80–1.90 Å, O–Sc 16.8 per nm² at 1.92–2.39 Å, Ru–Sc 4.8 per nm² at 2.41–2.64 Å, Ru–Al 3.6 per nm² at 2.50–2.59 Å", "structure": {"cell_A": [[4.079, 8.159, 0.0], [-8.159, 4.079, 0.0], [0.0, 0.0, 38.4]], "symbols": "Al Al Sc Al Al Al Sc Al Al Al Sc Al Al Al Sc Al Al Al Sc Al Al Al Sc Al Al Al Sc Al Al Al Sc Al Al Al Sc Al Al Al Sc Al Al Al Sc Al Al Al Sc Al Al Al Sc Al Al Al Sc Al Al Al Sc Al O Ru Ru O O O O Ru Ru O O O O Ru Ru O O O O Ru Ru O O O O Ru Ru O O O O Ru Ru O O O O Ru Ru O O O O Ru Ru O O O O Ru Ru O O O O Ru Ru O O O O Ru Ru O O O O Ru Ru O O O O Ru Ru O O O O Ru Ru O O O O Ru Ru O O O O Ru Ru O O O", "substrate_atoms": 60, "positions_from_the_learned_potential_A": [[-4.08, 6.12, 7.58], [-2.04, 4.08, 7.58], [-4.08, 4.08, 9.68], [-2.04, 6.12, 9.62], [-4.08, 6.12, 11.71], [-2.04, 4.08, 11.71], [-4.07, 4.1, 13.81], [-2.02, 6.1, 13.78], [-4.06, 6.08, 16.0], [-1.98, 4.08, 15.97], [-4.59, 3.77, 18.36], [-1.78, 6.15, 17.67], [-4.08, 10.2, 7.58], [-2.04, 8.16, 7.58], [-4.08, 8.16, 9.68], [-2.04, 10.2, 9.62], [-4.08, 10.2, 11.71], [-2.04, 8.16, 11.71], [-4.09, 8.1, 13.73], [-2.03, 10.2, 13.76], [-4.01, 10.19, 15.67], [-2.07, 8.05, 15.8], [-3.89, 7.79, 18.76], [-2.23, 9.92, 17.57], [0.0, 2.04, 7.58], [-6.12, 4.08, 7.58], [4.08, 8.16, 9.68], [-6.12, 6.12, 9.62], [-0.0, 2.04, 11.71], [-6.12, 4.08, 11.71], [0.0, 0.05, 13.71], [-6.12, 6.11, 13.82], [0.04, 2.07, 15.98], [-6.2, 4.0, 15.82], [-4.07, 12.09, 18.22], [-6.4, 6.2, 18.35], [0.0, 6.12, 7.58], [2.04, 4.08, 7.58], [-0.0, 4.08, 9.68], [2.04, 6.12, 9.62], [-0.0, 6.12, 11.71], [-6.12, 8.16, 11.71], [-0.02, 4.06, 13.73], [2.05, 6.13, 13.74], [0.1, 6.18, 15.78], [2.01, 4.07, 15.71], [0.41, 4.7, 18.29], [2.31, 6.21, 17.36], [0.0, 10.2, 7.58], [2.04, 8.16, 7.58], [-0.0, 8.16, 9.68], [-2.04, 2.04, 9.62], [-0.0, 10.2, 11.71], [2.04, 8.16, 11.71], [0.01, 8.17, 13.71], [-2.04, 2.07, 13.79], [-0.08, 10.18, 15.83], [2.06, 8.32, 15.73], [0.07, 8.39, 18.27], [-1.33, 2.48, 18.34], [-1.96, 9.58, 30.82], [-5.02, 8.56, 29.61], [-1.45, 8.05, 29.78], [-3.36, 7.41, 29.75], [-5.66, 6.65, 29.75], [-1.96, 9.58, 28.51], [-5.02, 8.56, 27.75], [-1.96, 9.58, 26.58], [-4.51, 7.03, 26.56], [-6.4, 6.4, 26.57], [-2.62, 7.66, 26.57], [-5.02, 8.56, 25.38], [-1.97, 9.58, 24.65], [-5.06, 8.68, 23.49], [-1.41, 8.07, 23.38], [-3.33, 7.44, 23.26], [-5.69, 6.63, 23.25], [-1.98, 9.61, 22.17], [-5.09, 8.9, 21.55], [-2.05, 9.65, 20.12], [-4.48, 7.1, 21.62], [-5.93, 6.57, 20.15], [-2.88, 7.65, 20.39], [-5.52, 8.98, 18.58], [-0.94, 6.52, 30.82], [-4.0, 5.5, 29.61], [-0.43, 4.99, 29.78], [-2.34, 4.35, 29.75], [-4.64, 3.59, 29.75], [-0.94, 6.52, 28.51], [-4.0, 5.5, 27.75], [-0.94, 6.52, 26.58], [-3.49, 3.97, 26.56], [-5.38, 3.34, 26.57], [-1.6, 4.6, 26.57], [-4.0, 5.5, 25.38], [-0.95, 6.52, 24.65], [-3.96, 5.39, 23.5], [-0.43, 4.99, 23.43], [-2.29, 4.3, 23.49], [-4.66, 3.53, 23.48], [-0.96, 6.5, 22.19], [-3.8, 5.29, 21.55], [-1.12, 6.4, 20.15], [-3.29, 3.84, 20.49], [-5.3, 3.39, 20.24], [-1.5, 4.38, 20.33], [-4.65, 6.02, 17.8], [0.08, 3.46, 30.82], [-2.98, 2.44, 29.61], [0.59, 1.94, 29.78], [-1.32, 1.29, 29.75], [0.46, 8.69, 29.75], [0.08, 3.46, 28.51], [-2.98, 2.44, 27.75], [0.08, 3.46, 26.58], [1.61, 9.07, 26.56], [-0.28, 8.44, 26.57], [-0.59, 1.54, 26.57], [-2.98, 2.44, 25.38], [0.07, 3.46, 24.65], [-2.98, 2.4, 23.47], [0.54, 1.91, 23.44], [-1.31, 1.29, 23.47], [0.43, 8.67, 23.47], [0.11, 3.45, 22.29], [-3.0, 2.24, 21.53], [0.21, 3.29, 20.27], [1.53, 8.93, 20.37], [-0.43, 8.35, 20.22], [-0.68, 1.4, 19.82], [-3.03, 2.3, 18.92], [-7.06, 4.48, 30.82], [2.12, 7.54, 29.61], [-2.47, 11.11, 29.78], [-4.38, 10.47, 29.75], [1.48, 5.63, 29.75], [-7.06, 4.48, 28.51], [2.11, 7.54, 27.75], [-7.06, 4.48, 26.58], [2.63, 6.01, 26.56], [0.74, 5.38, 26.57], [-3.64, 10.72, 26.57], [2.12, 7.54, 25.38], [-7.07, 4.48, 24.65], [2.11, 7.56, 23.48], [-2.48, 11.11, 23.42], [-4.36, 10.54, 23.51], [1.42, 5.66, 23.51], [-7.07, 4.49, 22.26], [2.11, 7.53, 21.58], [-6.88, 4.65, 20.24], [2.54, 6.15, 20.29], [0.67, 5.36, 20.22], [-3.7, 10.97, 20.0], [1.98, 7.43, 18.72]], "relaxed_positions_A": [[-4.08, 6.12, 7.58], [-2.04, 4.08, 7.58], [-4.08, 4.08, 9.68], [-2.04, 6.12, 9.62], [-4.08, 6.12, 11.71], [-2.04, 4.08, 11.71], [-4.07, 4.1, 13.82], [-2.03, 6.12, 13.8], [-4.1, 6.13, 16.04], [-1.98, 4.1, 16.04], [-4.51, 3.79, 18.33], [-1.77, 6.17, 17.72], [-4.08, 10.2, 7.58], [-2.04, 8.16, 7.58], [-4.08, 8.16, 9.68], [-2.04, 10.2, 9.62], [-4.08, 10.2, 11.71], [-2.04, 8.16, 11.71], [-4.1, 8.11, 13.73], [-2.03, 10.2, 13.77], [-3.99, 10.18, 15.69], [-2.06, 8.06, 15.79], [-3.79, 7.91, 18.75], [-2.16, 9.96, 17.58], [0.0, 2.04, 7.58], [-6.12, 4.08, 7.58], [4.08, 8.16, 9.68], [-6.12, 6.12, 9.62], [-0.0, 2.04, 11.71], [-6.12, 4.08, 11.71], [0.0, 0.04, 13.71], [-6.13, 6.11, 13.83], [0.06, 2.05, 16.03], [-6.2, 4.01, 15.83], [-4.02, 12.07, 18.34], [-6.33, 6.23, 18.48], [0.0, 6.12, 7.58], [2.04, 4.08, 7.58], [-0.0, 4.08, 9.68], [2.04, 6.12, 9.62], [-0.0, 6.12, 11.71], [-6.12, 8.16, 11.71], [-0.03, 4.07, 13.76], [2.04, 6.12, 13.74], [0.12, 6.22, 15.81], [2.01, 4.08, 15.73], [0.41, 4.71, 18.32], [2.33, 6.22, 17.4], [0.0, 10.2, 7.58], [2.04, 8.16, 7.58], [-0.0, 8.16, 9.68], [-2.04, 2.04, 9.62], [-0.0, 10.2, 11.71], [2.04, 8.16, 11.71], [0.0, 8.16, 13.7], [-2.04, 2.06, 13.77], [-0.07, 10.15, 15.83], [2.08, 8.32, 15.74], [0.08, 8.4, 18.33], [-1.27, 2.46, 18.43], [-1.96, 9.56, 30.86], [-5.01, 8.54, 29.65], [-1.44, 8.03, 29.82], [-3.35, 7.39, 29.79], [-5.65, 6.62, 29.8], [-1.95, 9.56, 28.55], [-5.02, 8.54, 27.79], [-1.96, 9.56, 26.63], [-4.51, 7.01, 26.61], [-6.39, 6.38, 26.61], [-2.62, 7.64, 26.62], [-5.02, 8.54, 25.42], [-1.96, 9.56, 24.69], [-5.05, 8.65, 23.54], [-1.4, 8.05, 23.44], [-3.32, 7.41, 23.33], [-5.69, 6.61, 23.31], [-1.96, 9.59, 22.24], [-5.12, 8.9, 21.6], [-2.0, 9.61, 20.15], [-4.49, 7.1, 21.66], [-5.99, 6.54, 20.27], [-2.88, 7.64, 20.42], [-5.54, 8.96, 18.61], [-0.94, 6.5, 30.86], [-3.99, 5.48, 29.65], [-0.42, 4.97, 29.82], [-2.33, 4.33, 29.79], [-4.63, 3.56, 29.8], [-0.93, 6.5, 28.55], [-4.0, 5.48, 27.79], [-0.94, 6.5, 26.63], [-3.49, 3.95, 26.61], [-5.37, 3.32, 26.61], [-1.6, 4.58, 26.62], [-4.0, 5.48, 25.42], [-0.94, 6.5, 24.69], [-3.96, 5.37, 23.57], [-0.43, 4.98, 23.48], [-2.28, 4.3, 23.55], [-4.66, 3.51, 23.52], [-0.94, 6.49, 22.26], [-3.82, 5.26, 21.63], [-1.09, 6.42, 20.21], [-3.28, 3.85, 20.56], [-5.2, 3.3, 20.25], [-1.52, 4.43, 20.39], [-4.61, 6.1, 17.86], [0.08, 3.44, 30.86], [-2.97, 2.42, 29.65], [0.6, 1.91, 29.82], [-1.31, 1.27, 29.79], [0.47, 8.66, 29.8], [0.09, 3.44, 28.55], [-2.98, 2.42, 27.79], [0.08, 3.44, 26.63], [1.61, 9.05, 26.61], [-0.27, 8.42, 26.61], [-0.58, 1.52, 26.62], [-2.98, 2.42, 25.42], [0.08, 3.44, 24.69], [-2.97, 2.39, 23.53], [0.55, 1.89, 23.47], [-1.29, 1.27, 23.54], [0.44, 8.64, 23.53], [0.09, 3.44, 22.33], [-2.97, 2.24, 21.62], [0.2, 3.37, 20.32], [1.57, 8.93, 20.46], [-0.38, 8.36, 20.28], [-0.63, 1.39, 19.87], [-2.98, 2.3, 18.97], [-7.06, 4.46, 30.86], [2.13, 7.52, 29.65], [-2.46, 11.09, 29.82], [-4.37, 10.45, 29.79], [1.49, 5.6, 29.8], [-7.05, 4.46, 28.55], [2.12, 7.52, 27.79], [-7.06, 4.46, 26.63], [2.63, 5.99, 26.61], [0.75, 5.36, 26.61], [-3.64, 10.7, 26.62], [2.12, 7.52, 25.42], [-7.06, 4.46, 24.69], [2.12, 7.54, 23.54], [-2.47, 11.08, 23.46], [-4.34, 10.51, 23.56], [1.42, 5.63, 23.56], [-7.08, 4.45, 22.3], [2.11, 7.52, 21.62], [-6.77, 4.55, 20.27], [2.55, 6.12, 20.35], [0.68, 5.41, 20.23], [-3.71, 10.88, 20.04], [2.01, 7.43, 18.76]], "largest_force_eV_per_A": 0.03}, "notes_on_the_results": {"warnings": ["The joined cell has rearranged, moving an atom of O in RuO₂ by 1.6 Å, and another search could end elsewhere.", "The crystals have begun to react or mix, and the values include that. These atoms have lost at least half of their shortest bonds to their own crystal, and are bonded to the other: 2 O of RuO₂ (from Ru to Al)."]}, "run_times": ["structure search with the learned potential PET-MAD and D3 (156 atoms): 401 s on 16 vCPUs (AMD EPYC).", "r²SCAN+rVV10 relaxation of a slab in our DFT code, 5 runs (60 to 156 atoms): 32 to 411 s each on 16 vCPUs (AMD EPYC).", "r²SCAN+rVV10 single point of a slab in our DFT code, 5 runs (60 to 156 atoms): 28 to 294 s each on 16 vCPUs (AMD EPYC)."]}